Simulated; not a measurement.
{"formula": "SrB2S3O13", "space_group": "Pnma", "property": "electric field gradients and quadrupole couplings", "method": {"name": "r²SCAN", "program": "dft", "known_error": "In our tests on 74 crystals, 83 quadrupole couplings of various elements lay typically 10% from the measured ones, and within 25% four times in five, though small ones can be far off."}, "notes": ["The gradients are for atoms at rest. Vzz is the tensor's principal value of largest size. A coupling is the size of eQVzz/h, for the isotope's tabulated quadrupole moment Q (Stone, IAEA, INDC(NDS)-0833, 2021). A site's number counts its element's sites in the structure's order.", "The remaining notes are on the crystal's structure and ground state.", "The gap in r²SCAN is typically 20 to 30% too narrow, by our tests."], "values": {"sites": {"Sr": {"Vzz_1e21_V_per_m2": 0.97, "asymmetry": 0.38, "isotope": "87Sr", "quadrupole_coupling_size_MHz": 7.13, "highest_NQR_line_MHz": 1.17}, "B": {"Vzz_1e21_V_per_m2": -0.7, "asymmetry": 0.31, "Vzz_axis": "towards a neighbouring O", "isotope": "11B", "quadrupole_coupling_size_MHz": 0.686, "highest_NQR_line_MHz": 0.348}, "S1": {"Vzz_1e21_V_per_m2": 5.63, "asymmetry": 0.79, "isotope": "33S", "quadrupole_coupling_size_MHz": 9.45, "highest_NQR_line_MHz": 5.19}, "S2": {"Vzz_1e21_V_per_m2": -5.16, "asymmetry": 0.57, "isotope": "33S", "quadrupole_coupling_size_MHz": 8.65, "highest_NQR_line_MHz": 4.56}, "O1": {"Vzz_1e21_V_per_m2": 12.1, "asymmetry": 0.0, "isotope": "17O", "quadrupole_coupling_size_MHz": 7.5, "highest_NQR_line_MHz": 2.25}, "O2": {"Vzz_1e21_V_per_m2": 13.4, "asymmetry": 0.12, "isotope": "17O", "quadrupole_coupling_size_MHz": 8.27, "highest_NQR_line_MHz": 2.47}, "O3": {"Vzz_1e21_V_per_m2": 10.2, "asymmetry": 0.67, "isotope": "17O", "quadrupole_coupling_size_MHz": 6.33, "highest_NQR_line_MHz": 1.77}, "O4": {"Vzz_1e21_V_per_m2": 15.8, "asymmetry": 0.5, "isotope": "17O", "quadrupole_coupling_size_MHz": 9.75, "highest_NQR_line_MHz": 2.8}, "O5": {"Vzz_1e21_V_per_m2": 15.8, "asymmetry": 0.48, "isotope": "17O", "quadrupole_coupling_size_MHz": 9.76, "highest_NQR_line_MHz": 2.81}, "O6": {"Vzz_1e21_V_per_m2": 16.1, "asymmetry": 0.33, "isotope": "17O", "quadrupole_coupling_size_MHz": 9.95, "highest_NQR_line_MHz": 2.92}, "O7": {"Vzz_1e21_V_per_m2": 13.0, "asymmetry": 0.11, "isotope": "17O", "quadrupole_coupling_size_MHz": 8.06, "highest_NQR_line_MHz": 2.41}, "O8": {"Vzz_1e21_V_per_m2": 12.9, "asymmetry": 0.28, "isotope": "17O", "quadrupole_coupling_size_MHz": 7.99, "highest_NQR_line_MHz": 2.36}}}, "structure": {"cell": {"a": 16.657, "b": 12.152, "c": 4.402}, "sites": [["Sr", "4c", 0.2179, 0.25, 0.03], ["B", "8d", 0.0811, 0.6471, 0.5689], ["S", "4c", 0.05, 0.25, 0.6365], ["S", "8d", 0.1523, 0.5601, 0.0618], ["O", "4c", 0.0529, 0.25, 0.9611], ["O", "4c", 0.1299, 0.25, 0.5072], ["O", "4c", 0.3799, 0.25, 0.0403], ["O", "8d", 0.0045, 0.1498, 0.5187], ["O", "8d", 0.0794, 0.6012, 0.8857], ["O", "8d", 0.1233, 0.5601, 0.3902], ["O", "8d", 0.1703, 0.0519, 0.9867], ["O", "8d", 0.2182, 0.6368, 0.0248]], "relaxed_in": "r²SCAN", "starting_structure": "a calculated one from the Open Quantum Materials Database"}, "ground_state": {"method": "r²SCAN", "program": "dft", "energy_above_hull_meV_per_atom": 0, "magnetic_order": "none"}, "notes_on_the_results": {"notes": ["By Löwdin's projections, B's p orbital along the axis of Vzz holds 0.58 electrons, and the two across it 0.57 each on average. These counts move charge from anions to cations, so they compare only between sites with like neighbours, and to about 0.03 electron. In our tests an imbalance of under 0.2 electron followed the gradient poorly."]}, "run_times": {"this_property": ["r²SCAN single point with electric field gradients (76 atoms, 60 k-points): 53 s on 16 vCPUs (Intel Xeon).", "r²SCAN single point (76 atoms, 60 k-points): 37 s on 16 vCPUs (AMD EPYC).", "Together these used 24 vCPU-minutes."]}}